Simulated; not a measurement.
{"formula": "Sc4Cu2In5", "space_group": "P2/m", "property": "plasma frequency and Fermi velocity", "method": {"name": "r²SCAN", "program": "The DFT code and BoltzTraP2 26.3.1", "known_error": "In our tests on 28 metals, its plasma frequencies missed the measured ones by 13% in the median and were mostly too high, most of all in the magnets Fe and FeSn, at 1.7 and 2.6 times the measured."}, "notes": ["BoltzTraP2 interpolated the bands from 4914 irreducible k-points. The sums over the Fermi surface are at 300 K, without spin–orbit coupling. The plasma frequency is Drude's, unscreened. All electrons are taken to have one mean free path λ, which isn't calculated. Correlations that make electrons heavier are left out."], "structure": {"cell": {"a": 7.44, "b": 3.376, "c": 9.12, "beta": 94.37}, "sites": [["Sc", "2m", 0.2865, 0, 0.5671], ["Sc", "2m", 0.3087, 0, 0.149], ["Cu", "2n", 0.4269, 0.5, 0.3713], ["In", "1b", 0, 0.5, 0], ["In", "2n", 0.0454, 0.5, 0.3342], ["In", "2n", 0.3488, 0.5, 0.8577]], "relaxed_in": "r²SCAN", "starting_structure": "a calculated one from the Open Quantum Materials Database"}, "values": {"plasma_frequency_eV": 3.89, "rms_fermi_velocity_1e5_m_per_s": 4.92, "resistivity_times_mean_free_path_1e-16_ohm_m2": 16.9, "lowest_plasma_frequency_eV": 2.71, "highest_plasma_frequency_eV": 5.15, "resistivity_times_mean_free_path_along_best_axis_1e-16_ohm_m2": 10.0, "resistivity_times_mean_free_path_along_worst_axis_1e-16_ohm_m2": 31.7}, "ground_state": {"method": "r²SCAN", "program": "dft", "energy_above_hull_meV_per_atom": 20, "magnetic_order": "none"}, "notes_on_the_results": {"notes": ["The plasma frequency is 5.15 eV along b, 3.39 at 23° from the normal to the bc plane and 2.71 at 15° from [10−1], with a root mean square of 3.89. On their own k-mesh, these sums have 0.49 states per eV and atom at the Fermi level.", "The resistivity times λ is 10.0 × 10⁻¹⁶ Ω m² along b, 21.5 at 23° from [101] and 31.7 at 11° from [10−1], with a harmonic mean of 16.9."]}, "run_times": {"this_property": ["r²SCAN single point with band energies, 13 runs (11 atoms, 192 k-points): from 14 s (bands at 95 k-points) to 39 s (bands at 1,228 k-points) on 16 vCPUs (AMD EPYC), summing to 5.5 min.", "BoltzTraP2, band interpolation and Boltzmann transport, 4 runs (11 atoms): from 4 s (7 bands, 95 irreducible k-points) to 21 s (8 bands, 1,806 irreducible k-points) on 4 vCPUs (AMD EPYC), summing to 37 s.", "BoltzTraP2, band interpolation and Boltzmann transport (11 atoms, 8 bands, 4,914 irreducible k-points): 56 s on 32 vCPUs (AMD EPYC).", "Together these used 2.0 vCPU-hours."]}}